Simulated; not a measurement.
{"series": "Loss of NEtMe from Ga(NEtMe)Z2 as a radical, in the gas", "what_changes": "the ligand Z, which stays", "about": "These values are gathered from the members' own records, and the series may have further members that aren't given here. A pair of members is compared in the methods that have both. The methods disagree on it if two put it in opposite orders, each by more than any stated margin, and it's otherwise too close to tell if one is within that margin. Signs are counted likewise. A percentage is null where the mean size is within the margin. Agreement between methods doesn't show that they're right.", "quantities": [{"quantity": "the reaction's enthalpy at 298 K, in kJ/mol", "methods_and_checks": ["Single points, in Gaussian bases, on PBE0-D3(BJ) structures, with shared vibrational and spin–orbit terms. CCSD(T) is in a triple-zeta basis, with MP2's correction to quadruple zeta. A member may never have been made. The check that follows covers only the members that are marked as within it. On 36 measured main-group bond enthalpies (nearly all to H, halogens or alkyls, and none of them to Ga or In), ωB97M-V is off by a mean of 10 kJ/mol (3.1%), and passes the marks that were set beforehand."], "members": [{"member": "GaH2(NEtMe) (Z = H)", "ωB97M-V": 331.5, "PBE0-D3(BJ)": 320.9, "r²SCAN-D4": 313.3, "ωB97M(2)": 345.4, "CCSD(T)": 348.3}, {"member": "GaMe2(NEtMe) (Z = Me)", "ωB97M-V": 330.3, "PBE0-D3(BJ)": 317.3, "r²SCAN-D4": 308.0, "ωB97M(2)": 342.2, "CCSD(T)": 345.8}, {"member": "GaCl2(NEtMe) (Z = Cl)", "ωB97M-V": 304.5, "PBE0-D3(BJ)": 292.3, "r²SCAN-D4": 281.2, "ωB97M(2)": 318.8, "CCSD(T)": 323.2}, {"member": "Ga(NEtMe)3 (Z = NEtMe, ethylmethylamido)", "ωB97M-V": 306.6, "PBE0-D3(BJ)": 289.5, "r²SCAN-D4": 271.3, "ωB97M(2)": 313.9, "CCSD(T)": 317.5}], "agreement": {"margin": 4.0, "all methods": {"on_each_member's_sign": {"agree": 4, "disagree": 0}, "on_each_pair's_order": {"agree": 4, "disagree": 0, "too_close_to_tell": 2}}, "PBE0-D3(BJ) against ωB97M-V": {"on_each_member's_sign": {"agree": 4, "disagree": 0}, "on_each_pair's_order": {"agree": 4, "disagree": 0, "too_close_to_tell": 2}, "mean_difference": -13.2, "mean_absolute_difference_as_percent_of_the_mean_size": 4.2, "mean_absolute_difference_in_changes_between_members_as_percent_of_their_mean_size": 19.4}, "r²SCAN-D4 against ωB97M-V": {"on_each_member's_sign": {"agree": 4, "disagree": 0}, "on_each_pair's_order": {"agree": 4, "disagree": 0, "too_close_to_tell": 2}, "mean_difference": -24.8, "mean_absolute_difference_as_percent_of_the_mean_size": 7.8, "mean_absolute_difference_in_changes_between_members_as_percent_of_their_mean_size": 50.0}, "ωB97M(2) against ωB97M-V": {"on_each_member's_sign": {"agree": 4, "disagree": 0}, "on_each_pair's_order": {"agree": 4, "disagree": 0, "too_close_to_tell": 2}, "mean_difference": 11.8, "mean_absolute_difference_as_percent_of_the_mean_size": 3.7, "mean_absolute_difference_in_changes_between_members_as_percent_of_their_mean_size": 22.0}, "CCSD(T) against ωB97M-V": {"on_each_member's_sign": {"agree": 4, "disagree": 0}, "on_each_pair's_order": {"agree": 4, "disagree": 0, "too_close_to_tell": 2}, "mean_difference": 15.5, "mean_absolute_difference_as_percent_of_the_mean_size": 4.9, "mean_absolute_difference_in_changes_between_members_as_percent_of_their_mean_size": 23.6}}}, {"quantity": "the length of the bond that breaks, in Å", "methods_and_checks": ["Relaxed in PBE0-D3(BJ), in the DFT code. On 33 measured gas-phase bond lengths, PBE0-D3(BJ) is off by a mean of 0.009 Å (0.5%), and passes the marks that were set beforehand."], "members": [{"member": "GaH2(NEtMe) (Z = H)", "PBE0-D3(BJ)": 1.811}, {"member": "GaMe2(NEtMe) (Z = Me)", "PBE0-D3(BJ)": 1.825}, {"member": "GaCl2(NEtMe) (Z = Cl)", "PBE0-D3(BJ)": 1.786}, {"member": "Ga(NEtMe)3 (Z = NEtMe, ethylmethylamido)", "PBE0-D3(BJ)": 1.83}]}]}